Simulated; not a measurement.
{"formula": "ScCo4Si2", "space_group": "P4_2/mnm", "property": "relaxed structure and formation energy", "method": {"name": "r²SCAN", "program": "dft", "known_error": "On magnetic metals in our tests, it missed measured formation enthalpies by 0.08 eV per atom and volumes by 2% on average. Its competing phases and elements may have used any of our builds. Put on one zero, their energies agreed within 0.13 meV per atom in nine of ten, but about one magnetic run in fifty ended in another state."}, "notes": ["A learned potential took the relaxation's first steps, and DFT finished it. No distortion of lower symmetry was looked for, except any that an order of spins or orbitals brings, so the crystal may be unstable against one.", "The hull is built from a list of measured and predicted phases of these elements, in the same method. Most of those were relaxed by a learned potential and then loosely by DFT, which in a few left the potential's cell as it was.", "In our tests the cohesive energies of 22 transition metals missed by 0.4 eV per atom on average, and a compound carries its elements' errors in proportion.", "The states at the Fermi level are averaged over about 0.1 eV.", "The formation energy is relative to hcp Sc (ferromagnetic in r²SCAN, unlike the real metal; the moments lower that metal by about 40 meV per Sc atom), ferromagnetic fcc Co (lower in r²SCAN than its usual form) and diamond Si.", "Our list of phases has no other structure of this formula, so none was compared.", "r²SCAN puts the magnetic metals Cr, Fe and Co too low in energy beside many of their compounds, so one that has been made can seem unstable, most of all where that element is among its competing phases. In our tests, the formation energies of CoSb, Co₂P, Zr₂Co, HfCo₂, FeGe, FeSi and Cr₃Si lay about 0.1 to 0.2 eV per atom above measured ones, but those of Pt's alloys with Cr or Fe (CrPt₃, FePt, FePt₃ and Fe₃Pt) lay about as far below.", "r²SCAN can give a metal moments that are too large, or that the real one lacks, and can choose the wrong order."], "values": {"formation_energy_eV_per_atom": -0.454, "energy_above_hull_meV_per_atom": 61, "cohesive_energy_eV_per_atom": 5.06, "band_gap_eV": 0.0, "states_at_fermi_level_per_eV_per_atom": 0.66, "unenhanced_sommerfeld_coefficient_mJ_per_K2_per_mol_of_atoms": 1.56, "density_g_per_cm3": 6.35, "volume_Å3_per_atom": 12.58, "magnetic_order": "ferromagnetic", "kind_of_order_is_decided_in_this_method": true, "net_moment_μB_per_formula_unit": 5.57, "dimensions_of_bonding": 3, "is_polar": false, "nearest_neighbours_Å": {"Co–Si": 2.3, "Sc–Si": 2.75}, "neighbours": {"Sc": "6 Si (2 at 2.75 and 4 at 2.81 Å) and 12 Co (4 at 2.96 and 8 at 3.11 Å)", "Co": "3 Si (1 at 2.30 and 2 at 2.33 Å), 6 Co (1 at 2.43, 1 at 2.46 and 4 at 2.55 Å) and 3 Sc (1 at 2.96 and 2 at 3.11 Å) [1 more Si at 3.09 Å]", "Si": "6 Co (2 at 2.30 and 4 at 2.33 Å) and 3 Sc (1 at 2.75 and 2 at 2.81 Å)"}, "shortest_distances_of_other_pairs_Å": {"Sc–Sc": 3.78, "Si–Si": 3.78}, "lowest_mixture_of_other_formulas": [{"formula": "ScCo2Si2", "space_group": "I4/mmm", "share_of_atoms": 0.714, "formation_energy_eV_per_atom": -0.72, "structure_is_from": "the Materials Project"}, {"formula": "Co", "share_of_atoms": 0.286}], "energy_above_that_mixture_meV_per_atom": 61}, "structure": {"cell": {"a": 6.828, "c": 3.777}, "sites": [["Sc", "2a", 0, 0, 0], ["Co", "8i", 0.1511, 0.5943, 0], ["Si", "4f", 0.2848, 0.2848, 0]], "relaxed_in": "r²SCAN", "before_relaxation": {"source": "a calculated one, made by putting other elements into a structure from the Materials Project or the Crystallography Open Database and relaxing it with the learned potential PET-OMat", "space_group": "P4_2/mnm", "cell": {"a": 6.973, "c": 3.593}, "sites": [["Sc", "2a", 0, 0, 0], ["Co", "8i", 0.1542, 0.5817, 0], ["Si", "4f", 0.2767, 0.2767, 0]]}}, "run_times": {"relaxation_and_ground_state": ["The learned potential PET-OMat, first guess at the structure, which DFT may not use (14 atoms): 10 s on 4 vCPUs (AMD EPYC).", "r²SCAN single point, 9 runs: from 11 s (14 atoms, 256 k-points, spin-polarised, light settings) to 2.8 min (56 atoms, 4×4×4 k-mesh, spin-polarised, light settings) on 4 vCPUs, summing to 5.8 min.", "r²SCAN single point, 16 runs (spin-polarised): from 8 s (14 atoms, 224 k-points, light settings) to 52 s (28 atoms, 252 k-points) on 16 vCPUs, summing to 6.3 min.", "r²SCAN relaxation, 5 runs: from 48 s (14 atoms, 216 k-points, 6 steps) to 4.2 min (28 atoms, 108 k-points, spin-polarised, 6 steps) on 4 vCPUs, summing to 13 min.", "r²SCAN relaxation, 6 runs (spin-polarised): from 27 s (14 atoms, 216 k-points, 2 steps) to 86 s (14 atoms, 216 k-points, 8 steps) on 16 vCPUs, summing to 5.2 min.", "r²SCAN single point (28 atoms, 112 k-points, spin-polarised, light settings): 47 s on 16 vCPUs (AMD EPYC).", "r²SCAN relaxation, 2 runs (28 atoms, 108 k-points, spin-polarised, 9 steps): 4.8 to 6.8 min each on 16 vCPUs (AMD EPYC).", "r²SCAN single point with band energies (14 atoms, 504 k-points, bands at 138 k-points, spin-polarised): 73 s on 4 vCPUs (Intel Xeon 6975P-C).", "Together these used 7.7 vCPU-hours."]}}